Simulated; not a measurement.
{"series": "The residual resistivity of NbSi2 (C40) with defects, about 3 for each 100 of all the crystal's sites", "what_changes": "the defect", "about": "These values are gathered from the members' own records, and the series may have further members that aren't given here. A pair of members is compared in the methods that have both. The methods disagree on it if two put it in opposite orders, each by more than any stated margin, and it's otherwise too close to tell if one is within that margin. Signs are counted likewise. A percentage is null where the mean size is within the margin. Agreement between methods doesn't show that they're right.", "quantities": [{"quantity": "the residual resistivity, in µΩ·cm", "methods_and_checks": [{"for": ["Nb on sites of Si", "Si on sites of Nb", "vacancies on sites of Nb", "vacancies on sites of Si"], "about": "The Kubo–Greenwood formula on plane-wave DFT in VASP, with our own extrapolation from an added scattering rate η to none, in three random supercells of about 200 sites, with their atoms at rest after relaxations by a learned potential and then PBEsol. The cells' scatter leaves a value unsure by several per cent or more, in all the methods alike, so close members' order is unsure. We didn't calculate whether a crystal would hold so much disorder. We compared about 680 of our results with about 3 defects for each 100 sites, in PBEsol, with the dilute limit by another method and program, which they needn't match exactly. In hosts with ample carriers, about 530 defects with no spin gave a median of 0.99 times that limit, with four fifths between 0.78 and 1.22 times, and all between 0.3 and 2.5. Another 70 weak scatterers, whose limit is under 5 µΩ·cm, gave 0.8 to 2.3 times, and 34 that were run with spin 0.2 to 1.9. In semimetals and other hosts with few carriers, 46 gave 0.1 to 3.3 times. That leaves out the cases that we call unresolved and ten whose guests lay in another place, and no larger amount was compared. The functionals share these errors, so their spread is no bound on them. This method narrowly passed its lab check on crystals. r²SCAN (or PBEsol, for three with moments) was off by a factor of 1.32 on average, where our limit for passing is 1.35, against the measured residual resistivities of 21 crystals with 2 to 26% of vacancies or solutes. It gave 0.6 to 1.3 times the measured value, but 3.5 times for one nitride whose perfect crystal is unstable. It put in the right order all ten pairs that differ only in amount, and whose measured values differ by over 20%. None had interstitials or exchanged atoms, and none was of NiAl, TiN, Ru, Mo, Rh or Ir."}, {"for": ["O between the sites"], "about": "The Kubo–Greenwood formula on plane-wave DFT in VASP, with our own extrapolation from an added scattering rate η to none, in three random supercells of about 200 sites, with their atoms at rest after relaxations by a learned potential and then PBEsol. That potential alone chose the place between the sites. The cells' scatter leaves a value unsure by several per cent or more, in all the methods alike, so close members' order is unsure. We didn't calculate whether a crystal would hold so much disorder. We compared about 680 of our results with about 3 defects for each 100 sites, in PBEsol, with the dilute limit by another method and program, which they needn't match exactly. In hosts with ample carriers, about 530 defects with no spin gave a median of 0.99 times that limit, with four fifths between 0.78 and 1.22 times, and all between 0.3 and 2.5. Another 70 weak scatterers, whose limit is under 5 µΩ·cm, gave 0.8 to 2.3 times, and 34 that were run with spin 0.2 to 1.9. In semimetals and other hosts with few carriers, 46 gave 0.1 to 3.3 times. That leaves out the cases that we call unresolved and ten whose guests lay in another place, and no larger amount was compared. The functionals share these errors, so their spread is no bound on them. This method narrowly passed its lab check on crystals. r²SCAN (or PBEsol, for three with moments) was off by a factor of 1.32 on average, where our limit for passing is 1.35, against the measured residual resistivities of 21 crystals with 2 to 26% of vacancies or solutes. It gave 0.6 to 1.3 times the measured value, but 3.5 times for one nitride whose perfect crystal is unstable. It put in the right order all ten pairs that differ only in amount, and whose measured values differ by over 20%. None had interstitials or exchanged atoms, and none was of NiAl, TiN, Ru, Mo, Rh or Ir."}], "members": [{"member": "Nb on sites of Si", "r²SCAN": 124.0, "PBEsol": 127.0, "LDA": 128.0}, {"member": "O between the sites", "r²SCAN": 114.0, "PBEsol": 113.0, "LDA": 114.0}, {"member": "Si on sites of Nb", "note": "In the relaxation up to 6 of a cell's atoms on sites moved by over 0.6 Å, so many of its defects may have changed their form, and the name says only how they began.", "r²SCAN": 173.0, "PBEsol": 164.0, "LDA": 165.0}, {"member": "vacancies on sites of Nb", "r²SCAN": 170.0, "PBEsol": 173.0, "LDA": 173.0}, {"member": "vacancies on sites of Si", "r²SCAN": 129.0, "PBEsol": 129.0, "LDA": 128.0}], "agreement": {"margin": 2.0, "all methods": {"on_each_member's_sign": {"agree": 5, "disagree": 0}, "on_each_pair's_order": {"agree": 8, "disagree": 1, "too_close_to_tell": 1}}, "PBEsol against r²SCAN": {"on_each_member's_sign": {"agree": 5, "disagree": 0}, "on_each_pair's_order": {"agree": 8, "disagree": 1, "too_close_to_tell": 1}, "mean_difference": -0.8, "mean_absolute_difference_as_percent_of_the_mean_size": 2.3, "mean_absolute_difference_in_changes_between_members_as_percent_of_their_mean_size": 17.1}, "LDA against r²SCAN": {"on_each_member's_sign": {"agree": 5, "disagree": 0}, "on_each_pair's_order": {"agree": 8, "disagree": 1, "too_close_to_tell": 1}, "mean_difference": -0.4, "mean_absolute_difference_as_percent_of_the_mean_size": 2.3, "mean_absolute_difference_in_changes_between_members_as_percent_of_their_mean_size": 17.1}}}]}